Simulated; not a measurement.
{"formula": "GdScO2", "space_group": "R-3m", "property": "Bader charges", "method": {"name": "r²SCAN, with Bader's analysis of the density", "program": "our DFT code", "known_error": "In our tests on over 100 crystals, our DFT code's and VASP's mean charges of an element differed by 0.01 e in the median, and by about 0.3 e at most, in perchlorates, where our DFT code's match a calculation with all the electrons."}, "notes": ["A Bader charge is not an oxidation state: in a salt it's usually smaller, and in an alloy it also counts how the atoms share the space.", "Our own script averages the atoms' charges, and gives any maximum of the density on a bond between two like atoms of a non-metal or metalloid to those atoms.", "The remaining notes are on the crystal's structure and ground state.", "r²SCAN can choose the wrong magnetic order, or give one to a crystal that really has none."], "caution": "The crystal's structure or ground state is in some doubt; see the notes after the results.", "structure": {"cell": {"a": 3.629, "c": 18.304}, "sites": [["Gd", "3a", 0, 0, 0], ["Sc", "3b", 0, 0, 0.5], ["O", "6c", 0, 0, 0.3902]], "relaxed_in": "r²SCAN", "starting_structure": "a calculated one from the Alexandria database"}, "values": {"mean_charges_e": {"Gd": 2.1, "Sc": 0.82, "O": -1.46}, "mean_basin_volumes_Å3": {"Gd": 15.1, "Sc": 24.1, "O": 15.2}}, "ground_state": {"method": "r²SCAN", "program": "our DFT code", "energy_above_hull_meV_per_atom": 101, "magnetic_order": "antiferromagnetic"}, "notes_on_the_results": {"notes": ["The remaining notes are on the crystal's structure and ground state.", "In r²SCAN, a gap as narrow as this crystal's is often half the real one, or less."]}, "run_times": {"this_property": ["Our DFT code, r²SCAN single point with Bader charges (8 atoms, 289 k-points, spin-polarised): 36 s on 4 vCPUs (AMD EPYC)."]}}